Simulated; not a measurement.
{"formula": "Ni3OF5", "space_group": "P1", "property": "Bader charges", "method": {"name": "r²SCAN+U (U = 2.4 eV on Ni), with Bader's analysis of the density", "program": "our DFT code", "known_error": "In our tests on over 100 crystals, our DFT code's and VASP's mean charges of an element differed by 0.01 e in the median, and by about 0.3 e at most, in perchlorates, where our DFT code's match a calculation with all the electrons."}, "notes": ["A Bader charge is not an oxidation state: in a salt it's usually smaller, and in an alloy it also counts how the atoms share the space.", "Our own script averages the atoms' charges, and gives any maximum of the density on a bond between two like atoms of a non-metal or metalloid to those atoms.", "The remaining notes are on the crystal's structure and ground state.", "In our tests on five chlorides and bromides, the gap in r²SCAN with a U was up to 1.5 eV too narrow. We have tested no fluoride, whose gap may be several eV too narrow.", "r²SCAN+U can choose the wrong magnetic order, or give one to a crystal that really has none."], "values": {"mean_charges_e": {"Ni": 1.52, "O": -0.78, "F": -0.75}, "mean_basin_volumes_Å3": {"Ni": 8.6, "O": 12.4, "F": 12.2}}, "structure": {"cell": {"a": 5.559, "b": 5.573, "c": 7.249, "alpha": 72.25, "beta": 72.35, "gamma": 72.38}, "sites": [["Ni", "1a", 0, 0, 0], ["Ni", "1a", 0.0077, 0.9973, 0.5068], ["Ni", "1a", 0.322, 0.3189, 0.6711], ["Ni", "1a", 0.3311, 0.3239, 0.1809], ["Ni", "1a", 0.6679, 0.6579, 0.3393], ["Ni", "1a", 0.6783, 0.641, 0.8384], ["O", "1a", 0.2319, 0.2227, 0.4699], ["O", "1a", 0.9715, 0.3483, 0.8366], ["F", "1a", 0.03, 0.6316, 0.1692], ["F", "1a", 0.0984, 0.0926, 0.2069], ["F", "1a", 0.3039, 0.687, 0.5066], ["F", "1a", 0.3725, 0.9487, 0.8391], ["F", "1a", 0.4303, 0.4182, 0.877], ["F", "1a", 0.5683, 0.5534, 0.138], ["F", "1a", 0.6351, 0.0204, 0.1717], ["F", "1a", 0.6954, 0.2948, 0.5115], ["F", "1a", 0.7719, 0.7624, 0.5389], ["F", "1a", 0.9013, 0.8834, 0.8048]], "relaxed_in": "r²SCAN+U (U = 2.4 eV on Ni)", "starting_structure": "a calculated one from the Alexandria database"}, "ground_state": {"method": "r²SCAN+U", "program": "our DFT code", "energy_above_hull_meV_per_atom": 68, "magnetic_order": "antiferromagnetic"}, "run_times": {"this_property": ["Our DFT code, r²SCAN+U single point with Bader charges (36 atoms, 120 k-points, spin-polarised): 3.0 min on 16 vCPUs (AMD EPYC)."]}}